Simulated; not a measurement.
{"formula": "Sn7GeO16", "space_group": "Immm", "property": "point defect", "of": {"defect": "Sb on Sn's site", "site": ["Sn", "2a", 0, 0, 0]}, "method": {"name": "HSE06 supercell at one k-point, with the atoms held where r²SCAN left them after a search in PBEsol, and corrected for its size", "program": "VASP 6.6.1, with our DFT code for the band gap and the permittivities, and pydefect 0.10.1 for the correction", "known_error": "Twenty donors' levels were 0.13 eV from measured ones on average, but the eight deeper than 0.1 eV were 0.3 off and the worst 1.2."}, "notes": ["Only the nearest neighbours are listed, so longer bonds may be left out.", "The remaining notes are on the crystal's structure and ground state.", "The gap of an oxide of Zn, Cd, In or tetravalent Sn in r²SCAN is often half the real one."], "caution": "Some of these results are doubtful; see the notes after them.", "structure": {"cell": {"a": 6.671, "b": 6.682, "c": 12.634}, "sites": [["Sn", "2a", 0, 0, 0], ["Sn", "4i", 0, 0, 0.2544], ["Sn", "4j", 0.5, 0, 0.1233], ["Sn", "4j", 0.5, 0, 0.3765], ["Ge", "2c", 0.5, 0.5, 0], ["O", "4e", 0.3035, 0, 0], ["O", "4f", 0.2051, 0.5, 0], ["O", "8l", 0, 0.1872, 0.3849], ["O", "8l", 0, 0.1944, 0.1268], ["O", "8m", 0.3064, 0, 0.2491]], "relaxed_in": "r²SCAN", "starting_structure": "an ordered model of a disordered alloy, made by putting other elements into a structure from the Materials Project or the Crystallography Open Database and relaxing it with the learned potential PET-OMat"}, "values": {"host_band_gap_eV": 2.84, "stable_charges": [1, 0], "transition_levels": [{"charges": "+1/0", "above_valence_band_eV": 2.81, "below_conduction_band_eV": 0.02, "kind": "shallow donor"}]}, "ground_state": {"method": "r²SCAN", "program": "our DFT code", "energy_above_hull_meV_per_atom": 20, "magnetic_order": "none"}, "notes_on_the_results": {"notes": ["Charges from +1 to −1 were calculated, in a supercell of 120 atoms whose images lie 12.3 Å apart. There, at one mean-value k-point, away from Γ, VASP relaxed ten defect structures with PBEsol, and then, with r²SCAN, the best at each charge that the defect held. A relaxation stops, often at its first step in the second functional, once it is predicted to gain under 4 meV more in the first or 8 meV in the second, and that gain is counted. One that runs out of steps may have up to 50 meV left. The size correction (after Kumagai and Oba) uses a static permittivity of 9.9 to 13.1 by axis. Of three sites it is on the one that is lowest at a charge of +1, by 0.09 and 0.10 eV in PBEsol. Its other charges were started only there, and on another site its levels may differ. Of the four sites that Sn has, only three were calculated.", "VASP then ran HSE06 on two of the defect's structures and on the perfect cell, with the atoms held. Those are the states that were stable in r²SCAN or might become so, and the hybrid hasn't tested any other charge. The valence-band top is the perfect cell's highest level, moved by r²SCAN's step from its k-point to the true top, and the gap of 2.8 eV is HSE06's by our DFT code. These values leave out spin–orbit coupling, which hardly changes the ground state's gap.", "As the Fermi level rises through the gap, the defect's charge goes from +1 to 0. (+1/0) is shallow: no deeper state of its electron was found, and a hydrogen-like model with a calculated band mass of 0.23 free-electron masses binds it by roughly 0.022 eV. No negative state was found to be stable in the gap.", "Counting from the valence-band top, the study from r²SCAN's energies, in the same gap, has (+1/0) shallow, about 0.022 eV from the conduction-band bottom by a hydrogen-like model.", "At a charge of +1, it has 6 O at 1.98 to 2.00 Å, where Sn had 6 O at 2.02 to 2.06 Å.", "In HSE06 some of the charge is in a band at a charge of 0, so that state is left out.", "At a charge of −1 the extra electrons spread widely from each of the search's usual starting structures that settled in PBEsol, whose conduction band lies too low. So four distorted starting structures were relaxed again at a k-point where that band lies 1.04 eV higher. None gave a settled structure with those electrons localised in the gap. A DX centre isn't ruled out.", "These further numbers aren't settled. A state at a charge of 0 isn't counted, since some of the charge is in a band. If it is counted, then by HSE06's own states, at +1 and 0, (+1/0) lies 0.40 eV inside the conduction band. The energy of so spread an electron depends on the cell. At its one k-point, the perfect crystal's lowest empty level lies 0.72 eV above the conduction-band bottom, and the electron gains up to 0.09 eV by exchange with itself.", "A shallow level's depth isn't the hybrid's own, since the model takes its mass and permittivity from the study in r²SCAN. HSE06 often makes so wide a gap too narrow, by a few tenths of an eV or, in the widest, by over 2 eV, so levels may lie further from one edge or both than is given, and one just inside the true gap may be missed."]}, "run_times": {"this_property": ["Our DFT code, r²SCAN single point (24 atoms, 32 k-points): 11 s on 4 vCPUs (AMD EPYC).", "Our DFT code, HSE06 single point (24 atoms, 32 k-points): 51 s on 16 vCPUs (AMD EPYC).", "Our DFT code, r²SCAN single point with band energies (24 atoms, 75 k-points, bands at 4 k-points): 14 s on 4 vCPUs (AMD EPYC).", "Our DFT code, r²SCAN DFPT Γ-point phonons, permittivity and Born charges with their ground state (24 atoms, 72 k-points, further k-points of its own for the field's response): 2.2 min on 16 vCPUs (AMD EPYC).", "pydefect, finite-size charge corrections, 11 runs: 2 to 4 s each on 4 vCPUs (AMD EPYC), summing to 35 s.", "Its runs, timed or not, include those on the perfect crystal, and the semilocal search for the defect's structures."]}}